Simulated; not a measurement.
{"material": "amorphous In₀.₈Nb₀.₂O₁.₇ on 4H-SiC", "family": "amorphous insulators on GaN and silicon carbide", "design": {"channel": "4H-SiC", "host": "In", "guest": "Nb", "share": 0.2, "nitrogen": 0}, "what": "one periodic stack of partly crystallised In₀.₈Nb₀.₂O₁.₇ and 4H-SiC(0001), with two interfaces", "formula": "In32Nb8C120H24O80Si120", "method": "Quenched from the melt with the learned potential PET-MAD, and partly relaxed in r²SCAN with the channel's inner planes held. The barriers use this stack's line-up, HSE06 edges for the channel, and dielectric-dependent PBE0 edges for the vibrating glass. The channel is two mirrored halves, whose backs are capped with hydrogen and face each other across a gap.", "check_against_measurements": {"summary": "Barriers for holes were compared with 18 photoemission values from three groups, mostly of simple oxides on GaN. A change of insulator within one group's values was 0.63 eV off, against 1.03 eV for predicting no change, but among the metal oxides alone it was hardly better than predicting no change. Barriers for electrons failed the same check (1.6 eV off, no better than no change), and oxynitrides, the interface's own dipole and the other properties are unchecked.", "properties": {"barrier for holes": {"bar": "missed, with an error in a change of 0.63 eV, where 0.5 was allowed and predicting no change gives 1.03", "least_change_taken_as_resolved": "0.65 eV"}}, "failed": {"barrier for electrons": "an error in a change of 1.63 eV, against a bar of 0.50 and 1.60 for predicting no change"}}, "known_limit": "Against 12 measured cases on GaN and SiC, ten of this method's conduction edges were within about 0.8 eV, as often high as low. MgO's was about 3 eV too low, and that of an oxide of Al and Ti 1.5 eV too high. So a change in the barrier for electrons between insulators was no better than predicting none.", "caveats": ["By our own rule, a cell is partly crystallised if its cations' strongest Bragg peak is over half a perfect crystal's. Glassy ones have 0.15 to 0.4 of it, and some lie between.", "The hybrid's gaps of these glasses can miss those of real films by about 2 eV either way. Silica's is 9.9 eV against a measured 8.9 (Afanas'ev and Stesmans, 2000), and MgO's barriers on GaN are 2.3 eV for holes and 0.1 for electrons, against a measured 1.2 and 2.8 (Supardan and colleagues, 2019)."], "quench_ps": 13.8, "partly_crystallised": true, "strongest_bragg_peak_of_the_cations": 0.577, "barriers_ev": {"electrons": -1.821, "holes": 2.186}, "r2scan_gap_at_one_k_point_ev": 1.212, "largest_force_left_ev_angstrom": 0.147, "structure_from_learned_potential": {"lattice_angstrom": [[9.228, 5.328, 0.0], [-9.228, 5.328, 0.0], [0.0, 0.0, 46.408]], "sites_fractional": [["Si", 0.9996, 0.5007, 0.5893], ["Si", 0.1662, 0.836, 0.5912], ["Si", 0.9989, 0.0011, 0.5917], ["Si", 0.1673, 0.3337, 0.59], ["Si", 0.3324, 0.6666, 0.5907], ["Si", 0.3317, 0.1667, 0.5916], ["Si", 0.4973, 0.4994, 0.5899], ["Si", 0.6671, 0.8337, 0.5913], ["Si", 0.4983, 0.0001, 0.5915], ["Si", 0.6634, 0.3333, 0.5906], ["Si", 0.8296, 0.6649, 0.5902], ["Si", 0.8323, 0.1696, 0.5913], ["C", 0.167, 0.6687, 0.5772], ["C", 0.3329, 0.0008, 0.5772], ["C", 0.1657, 0.1666, 0.5771], ["C", 0.3324, 0.5012, 0.5765], ["C", 0.5, 0.8335, 0.5778], ["C", 0.4977, 0.3336, 0.577], ["C", 0.6645, 0.6671, 0.5768], ["C", 0.8317, 0.0015, 0.5777], ["C", 0.6651, 0.1666, 0.5773], ["C", 0.832, 0.4999, 0.5766], ["C", 0.998, 0.833, 0.5777], ["C", 0.9997, 0.3333, 0.5769], ["Si", 0.1669, 0.6674, 0.5364], ["Si", 0.3333, 0.0003, 0.5367], ["Si", 0.1665, 0.1664, 0.5366], ["Si", 0.3332, 0.5002, 0.5362], ["Si", 0.5001, 0.8335, 0.5368], ["Si", 0.4993, 0.3331, 0.5365], ["Si", 0.6662, 0.6669, 0.5363], ["Si", 0.8329, 0.0003, 0.5368], ["Si", 0.6662, 0.1663, 0.5367], ["Si", 0.8329, 0.5, 0.5362], ["Si", 0.9998, 0.8334, 0.5368], ["Si", 0.9997, 0.3328, 0.5363], ["C", 0.1667, 0.5, 0.5228], ["C", 0.3333, 0.8333, 0.5228], ["C", 0.1667, 1.0, 0.5228], ["C", 0.3333, 0.3333, 0.5228], ["C", 0.5, 0.6667, 0.5228], ["C", 0.5, 0.1667, 0.5228], ["C", 0.6667, 0.5, 0.5228], ["C", 0.8333, 0.8333, 0.5228], ["C", 0.6667, 1.0, 0.5228], ["C", 0.8333, 0.3333, 0.5228], ["C", 0.0, 0.6667, 0.5228], ["C", 0.0, 0.1667, 0.5228], ["Si", 0.1667, 0.5, 0.482], ["Si", 0.3333, 0.8333, 0.482], ["Si", 0.1667, 1.0, 0.482], ["Si", 0.3333, 0.3333, 0.482], ["Si", 0.5, 0.6667, 0.482], ["Si", 0.5, 0.1667, 0.482], ["Si", 0.6667, 0.5, 0.482], ["Si", 0.8333, 0.8333, 0.482], ["Si", 0.6667, 1.0, 0.482], ["Si", 0.8333, 0.3333, 0.482], ["Si", 0.0, 0.6667, 0.482], ["Si", 0.0, 0.1667, 0.482], ["C", 0.1667, 0.6667, 0.4684], ["C", 0.3333, 0.0, 0.4684], ["C", 0.1667, 0.1667, 0.4684], ["C", 0.3333, 0.5, 0.4684], ["C", 0.5, 0.8333, 0.4684], ["C", 0.5, 0.3333, 0.4684], ["C", 0.6667, 0.6667, 0.4684], ["C", 0.8333, 0.0, 0.4684], ["C", 0.6667, 0.1667, 0.4684], ["C", 0.8333, 0.5, 0.4684], ["C", 0.0, 0.8333, 0.4684], ["C", 0.0, 0.3333, 0.4684], ["Si", 0.1667, 0.6667, 0.4277], ["Si", 0.3333, 0.0, 0.4277], ["Si", 0.1667, 0.1667, 0.4277], ["Si", 0.3333, 0.5, 0.4277], ["Si", 0.5, 0.8333, 0.4277], ["Si", 0.5, 0.3333, 0.4277], ["Si", 0.6667, 0.6667, 0.4277], ["Si", 0.8333, 0.0, 0.4277], ["Si", 0.6667, 0.1667, 0.4277], ["Si", 0.8333, 0.5, 0.4277], ["Si", 0.0, 0.8333, 0.4277], ["Si", 0.0, 0.3333, 0.4277], ["C", 1.0, 0.5, 0.4143], ["C", 0.1667, 0.8333, 0.4143], ["C", 0.0, 0.0, 0.4143], ["C", 0.1667, 0.3333, 0.4143], ["C", 0.3333, 0.6667, 0.4143], ["C", 0.3333, 0.1667, 0.4143], ["C", 0.5, 0.5, 0.4143], ["C", 0.6667, 0.8333, 0.4143], ["C", 0.5, 1.0, 0.4143], ["C", 0.6667, 0.3333, 0.4143], ["C", 0.8333, 0.6667, 0.4143], ["C", 0.8333, 0.1667, 0.4143], ["Si", 1.0, 0.5, 0.3735], ["Si", 0.1667, 0.8333, 0.3735], ["Si", 0.0, 0.0, 0.3735], ["Si", 0.1667, 0.3333, 0.3735], ["Si", 0.3333, 0.6667, 0.3735], ["Si", 0.3333, 0.1667, 0.3735], ["Si", 0.5, 0.5, 0.3735], ["Si", 0.6667, 0.8333, 0.3735], ["Si", 0.5, 1.0, 0.3735], ["Si", 0.6667, 0.3333, 0.3735], ["Si", 0.8333, 0.6667, 0.3735], ["Si", 0.8333, 0.1667, 0.3735], ["C", 0.1667, 0.6667, 0.3599], ["C", 0.3333, 0.0, 0.3599], ["C", 0.1667, 0.1667, 0.3599], ["C", 0.3333, 0.5, 0.3599], ["C", 0.5, 0.8333, 0.3599], ["C", 0.5, 0.3333, 0.3599], ["C", 0.6667, 0.6667, 0.3599], ["C", 0.8333, 0.0, 0.3599], ["C", 0.6667, 0.1667, 0.3599], ["C", 0.8333, 0.5, 0.3599], ["C", 0.0, 0.8333, 0.3599], ["C", 0.0, 0.3333, 0.3599], ["H", 0.1667, 0.6667, 0.3368], ["H", 0.3333, 0.0, 0.3368], ["H", 0.1667, 0.1667, 0.3368], ["H", 0.3333, 0.5, 0.3368], ["H", 0.5, 0.8333, 0.3368], ["H", 0.5, 0.3333, 0.3368], ["H", 0.6667, 0.6667, 0.3368], ["H", 0.8333, 0.0, 0.3368], ["H", 0.6667, 0.1667, 0.3368], ["H", 0.8333, 0.5, 0.3368], ["H", 0.0, 0.8333, 0.3368], ["H", 0.0, 0.3333, 0.3368], ["Si", 0.0003, 0.5032, 0.0001], ["Si", 0.1683, 0.8336, 0.9974], ["Si", 0.0029, 0.0045, 0.9988], ["Si", 0.1656, 0.3374, 0.9991], ["Si", 0.3306, 0.6634, 0.0005], ["Si", 0.3338, 0.1688, 0.9993], ["Si", 0.4991, 0.5019, 0.9997], ["Si", 0.6669, 0.837, 0.0019], ["Si", 0.499, 0.0014, 0.9989], ["Si", 0.669, 0.3396, 0.0006], ["Si", 0.832, 0.6717, 0.9991], ["Si", 0.8346, 0.1721, 0.9998], ["C", 0.1654, 0.6684, 0.0136], ["C", 0.3332, 0.0017, 0.0125], ["C", 0.1682, 0.1704, 0.0125], ["C", 0.3318, 0.4987, 0.014], ["C", 0.4981, 0.8357, 0.0135], ["C", 0.4997, 0.3343, 0.0134], ["C", 0.6663, 0.6691, 0.014], ["C", 0.8364, 0.0052, 0.0134], ["C", 0.6657, 0.1687, 0.0128], ["C", 0.8345, 0.5054, 0.0133], ["C", 0.002, 0.8368, 0.0119], ["C", 0.0001, 0.3368, 0.0136], ["Si", 0.1662, 0.6671, 0.0539], ["Si", 0.3332, 0.0, 0.0536], ["Si", 0.1671, 0.1674, 0.0537], ["Si", 0.3328, 0.4994, 0.0542], ["Si", 0.4992, 0.8339, 0.0541], ["Si", 0.4996, 0.3332, 0.054], ["Si", 0.6666, 0.6668, 0.0543], ["Si", 0.8344, 0.0011, 0.0541], ["Si", 0.6661, 0.1666, 0.0539], ["Si", 0.8337, 0.5013, 0.0541], ["Si", 0.0006, 0.834, 0.0533], ["Si", 0.0004, 0.3341, 0.0542], ["C", 0.1667, 0.5, 0.0677], ["C", 0.3333, 0.8333, 0.0677], ["C", 0.1667, 1.0, 0.0677], ["C", 0.3333, 0.3333, 0.0677], ["C", 0.5, 0.6667, 0.0677], ["C", 0.5, 0.1667, 0.0677], ["C", 0.6667, 0.5, 0.0677], ["C", 0.8333, 0.8333, 0.0677], ["C", 0.6667, 1.0, 0.0677], ["C", 0.8333, 0.3333, 0.0677], ["C", 0.0, 0.6667, 0.0677], ["C", 0.0, 0.1667, 0.0677], ["Si", 0.1667, 0.5, 0.1085], ["Si", 0.3333, 0.8333, 0.1085], ["Si", 0.1667, 1.0, 0.1085], ["Si", 0.3333, 0.3333, 0.1085], ["Si", 0.5, 0.6667, 0.1085], ["Si", 0.5, 0.1667, 0.1085], ["Si", 0.6667, 0.5, 0.1085], ["Si", 0.8333, 0.8333, 0.1085], ["Si", 0.6667, 1.0, 0.1085], ["Si", 0.8333, 0.3333, 0.1085], ["Si", 0.0, 0.6667, 0.1085], ["Si", 0.0, 0.1667, 0.1085], ["C", 0.1667, 0.6667, 0.1221], ["C", 0.3333, 0.0, 0.1221], ["C", 0.1667, 0.1667, 0.1221], ["C", 0.3333, 0.5, 0.1221], ["C", 0.5, 0.8333, 0.1221], ["C", 0.5, 0.3333, 0.1221], ["C", 0.6667, 0.6667, 0.1221], ["C", 0.8333, 0.0, 0.1221], ["C", 0.6667, 0.1667, 0.1221], ["C", 0.8333, 0.5, 0.1221], ["C", 0.0, 0.8333, 0.1221], ["C", 0.0, 0.3333, 0.1221], ["Si", 0.1667, 0.6667, 0.1628], ["Si", 0.3333, 0.0, 0.1628], ["Si", 0.1667, 0.1667, 0.1628], ["Si", 0.3333, 0.5, 0.1628], ["Si", 0.5, 0.8333, 0.1628], ["Si", 0.5, 0.3333, 0.1628], ["Si", 0.6667, 0.6667, 0.1628], ["Si", 0.8333, 0.0, 0.1628], ["Si", 0.6667, 0.1667, 0.1628], ["Si", 0.8333, 0.5, 0.1628], ["Si", 0.0, 0.8333, 0.1628], ["Si", 0.0, 0.3333, 0.1628], ["C", 1.0, 0.5, 0.1762], ["C", 0.1667, 0.8333, 0.1762], ["C", 0.0, 0.0, 0.1762], ["C", 0.1667, 0.3333, 0.1762], ["C", 0.3333, 0.6667, 0.1762], ["C", 0.3333, 0.1667, 0.1762], ["C", 0.5, 0.5, 0.1762], ["C", 0.6667, 0.8333, 0.1762], ["C", 0.5, 1.0, 0.1762], ["C", 0.6667, 0.3333, 0.1762], ["C", 0.8333, 0.6667, 0.1762], ["C", 0.8333, 0.1667, 0.1762], ["Si", 1.0, 0.5, 0.217], ["Si", 0.1667, 0.8333, 0.217], ["Si", 0.0, 0.0, 0.217], ["Si", 0.1667, 0.3333, 0.217], ["Si", 0.3333, 0.6667, 0.217], ["Si", 0.3333, 0.1667, 0.217], ["Si", 0.5, 0.5, 0.217], ["Si", 0.6667, 0.8333, 0.217], ["Si", 0.5, 1.0, 0.217], ["Si", 0.6667, 0.3333, 0.217], ["Si", 0.8333, 0.6667, 0.217], ["Si", 0.8333, 0.1667, 0.217], ["C", 0.1667, 0.6667, 0.2306], ["C", 0.3333, 0.0, 0.2306], ["C", 0.1667, 0.1667, 0.2306], ["C", 0.3333, 0.5, 0.2306], ["C", 0.5, 0.8333, 0.2306], ["C", 0.5, 0.3333, 0.2306], ["C", 0.6667, 0.6667, 0.2306], ["C", 0.8333, 0.0, 0.2306], ["C", 0.6667, 0.1667, 0.2306], ["C", 0.8333, 0.5, 0.2306], ["C", 0.0, 0.8333, 0.2306], ["C", 0.0, 0.3333, 0.2306], ["H", 0.1667, 0.6667, 0.2537], ["H", 0.3333, 0.0, 0.2537], ["H", 0.1667, 0.1667, 0.2537], ["H", 0.3333, 0.5, 0.2537], ["H", 0.5, 0.8333, 0.2537], ["H", 0.5, 0.3333, 0.2537], ["H", 0.6667, 0.6667, 0.2537], ["H", 0.8333, 0.0, 0.2537], ["H", 0.6667, 0.1667, 0.2537], ["H", 0.8333, 0.5, 0.2537], ["H", 0.0, 0.8333, 0.2537], ["H", 0.0, 0.3333, 0.2537], ["In", 0.497, 0.8337, 0.6553], ["In", 0.0139, 0.9205, 0.7747], ["O", 0.0493, 0.1129, 0.7573], ["O", 0.9506, 0.5563, 0.6779], ["O", 0.1845, 0.3469, 0.6252], ["O", 0.009, 0.0169, 0.9631], ["O", 0.4988, 0.4991, 0.9654], ["O", 0.6236, 0.2392, 0.737], ["O", 0.1488, 0.333, 0.9635], ["O", 0.489, 0.5611, 0.8658], ["O", 0.3344, 0.1681, 0.9629], ["In", 0.944, 0.8266, 0.8966], ["O", 0.1276, 0.9887, 0.8145], ["In", 0.2538, 0.3735, 0.7702], ["O", 0.8038, 0.7767, 0.6791], ["O", 0.6724, 0.8453, 0.9671], ["In", 0.742, 0.3184, 0.876], ["O", 0.8358, 0.1817, 0.6269], ["O", 0.1169, 0.6938, 0.7204], ["O", 0.4967, 0.7655, 0.9206], ["O", 0.6299, 0.7629, 0.7358], ["O", 0.1288, 0.029, 0.8969], ["In", 0.5426, 0.8532, 0.7626], ["O", 0.6455, 0.4781, 0.677], ["O", 0.6769, 0.3496, 0.9651], ["In", 0.9053, 0.1949, 0.766], ["O", 0.6618, 0.5315, 0.9112], ["In", 0.8283, 0.0105, 0.9409], ["Nb", 0.6492, 0.1293, 0.7083], ["O", 0.5764, 0.8298, 0.8404], ["Nb", 0.7731, 0.4051, 0.7704], ["Nb", 0.3149, 0.4572, 0.6556], ["In", 0.9551, 0.2903, 0.8325], ["O", 0.9998, 0.5015, 0.6245], ["O", 0.3181, 0.8412, 0.6756], ["In", 0.4121, 0.601, 0.8229], ["O", 0.4542, 0.933, 0.7288], ["O", 0.9079, 0.4059, 0.7446], ["In", 0.1638, 0.1842, 0.7148], ["Nb", 0.0198, 0.3678, 0.9339], ["O", 0.6717, 0.9766, 0.6807], ["O", 0.4955, 0.0026, 0.9623], ["O", 0.7448, 0.1626, 0.8507], ["O", 0.6705, 0.4368, 0.8497], ["O", 0.9061, 0.5581, 0.7931], ["O", 0.1371, 0.508, 0.9091], ["In", 0.8582, 0.6287, 0.8305], ["O", 0.3188, 0.3262, 0.6799], ["O", 0.6699, 0.8308, 0.6275], ["O", 0.3291, 0.662, 0.6266], ["O", 0.0597, 0.3442, 0.7938], ["Nb", 0.1273, 0.6438, 0.8737], ["O", 0.9955, 0.0023, 0.6262], ["In", 0.4683, 0.749, 0.8788], ["O", 0.1706, 0.8398, 0.6265], ["Nb", 0.6675, 0.6301, 0.6549], ["Nb", 0.4905, 0.408, 0.8869], ["O", 0.4919, 0.9919, 0.6268], ["O", 0.2882, 0.7997, 0.8945], ["O", 0.3658, 0.2587, 0.8592], ["In", 0.6541, 0.6308, 0.7656], ["O", 0.1353, 0.3603, 0.7324], ["O", 0.9952, 0.1939, 0.917], ["O", 0.4164, 0.8535, 0.7969], ["In", 0.1462, 0.6679, 0.6526], ["O", 0.178, 0.8302, 0.9625], ["O", 0.3347, 0.3802, 0.8112], ["O", 0.2247, 0.0133, 0.7012], ["O", 0.8605, 0.7888, 0.8553], ["O", 0.6105, 0.4314, 0.7853], ["O", 0.8158, 0.7643, 0.7968], ["O", 0.9726, 0.109, 0.8425], ["O", 0.9922, 0.4934, 0.9643], ["O", 0.8227, 0.6731, 0.9637], ["O", 0.3465, 0.3505, 0.9129], ["O", 0.4919, 0.5052, 0.6255], ["In", 0.518, 0.1872, 0.941], ["O", 0.8039, 0.6513, 0.6253], ["In", 0.3275, 0.7955, 0.939], ["O", 0.454, 0.6221, 0.7787], ["O", 0.84, 0.1812, 0.9644], ["In", 0.2613, 0.9035, 0.8087], ["In", 0.7982, 0.9067, 0.8292], ["O", 0.7468, 0.0651, 0.7362], ["In", 0.0447, 0.4605, 0.7099], ["O", 0.1865, 0.5065, 0.6741], ["In", 0.8201, 0.3632, 0.6511], ["In", 0.6108, 0.6684, 0.9383], ["In", 0.6004, 0.0426, 0.8181], ["In", 0.3423, 0.0326, 0.6549], ["O", 0.747, 0.2478, 0.7926], ["O", 0.2729, 0.6201, 0.8521], ["O", 0.2099, 0.9147, 0.7622], ["In", 0.5256, 0.3446, 0.7124], ["O", 0.9279, 0.8298, 0.7344], ["O", 0.7378, 0.9906, 0.7923], ["O", 0.3575, 0.2975, 0.7396], ["O", 0.9811, 0.6549, 0.9011], ["O", 0.6589, 0.3345, 0.6252], ["Nb", 0.2585, 0.8881, 0.7242], ["In", 0.1771, 0.1708, 0.934], ["In", 0.1536, 0.1001, 0.8537], ["O", 0.4436, 0.1015, 0.8208], ["O", 0.1036, 0.745, 0.8428], ["In", 0.8616, 0.0325, 0.6527], ["O", 0.3228, 0.6467, 0.9664], ["O", 0.9625, 0.4544, 0.8584], ["In", 0.8903, 0.6611, 0.7081], ["O", 0.7194, 0.5205, 0.7353], ["O", 0.7784, 0.8451, 0.9132], ["O", 0.3312, 0.1682, 0.6262], ["O", 0.5448, 0.2431, 0.8991], ["O", 0.8412, 0.3486, 0.9171], ["In", 0.4854, 0.3115, 0.82], ["O", 0.516, 0.1596, 0.6846], ["In", 0.8092, 0.9209, 0.7148], ["O", 0.4946, 0.6371, 0.6698], ["O", 0.9733, 0.0898, 0.6913], ["O", 0.8233, 0.2722, 0.6903], ["In", 0.8329, 0.5262, 0.9366]]}, "structure_after_r2scan": {"lattice_angstrom": [[9.228, 5.328, 0.0], [-9.228, 5.328, 0.0], [0.0, 0.0, 46.408]], "sites_fractional": [["Si", 0.9989, 0.4983, 0.5891], ["Si", 0.1657, 0.8334, 0.5912], ["Si", 0.9997, 0.9992, 0.5916], ["Si", 0.1672, 0.3315, 0.5897], ["Si", 0.3319, 0.6639, 0.5905], ["Si", 0.3317, 0.1646, 0.5917], ["Si", 0.4971, 0.497, 0.5895], ["Si", 0.6674, 0.8315, 0.5912], ["Si", 0.4981, 0.9977, 0.5915], ["Si", 0.6632, 0.3311, 0.5907], ["Si", 0.8295, 0.6627, 0.5899], ["Si", 0.8322, 0.1673, 0.5911], ["C", 0.1665, 0.6665, 0.5773], ["C", 0.3326, 0.9987, 0.5775], ["C", 0.1659, 0.1647, 0.5772], ["C", 0.3323, 0.4992, 0.5765], ["C", 0.4999, 0.8314, 0.578], ["C", 0.4977, 0.3315, 0.5771], ["C", 0.6645, 0.6651, 0.5769], ["C", 0.8321, 0.9996, 0.5779], ["C", 0.6648, 0.1645, 0.5775], ["C", 0.8316, 0.4978, 0.5767], ["C", 0.998, 0.8311, 0.5778], ["C", 0.9995, 0.3315, 0.577], ["Si", 0.1668, 0.667, 0.5364], ["Si", 0.3332, 0.9999, 0.5367], ["Si", 0.1666, 0.1661, 0.5366], ["Si", 0.3332, 0.4999, 0.536], ["Si", 0.5001, 0.8331, 0.5367], ["Si", 0.4994, 0.3327, 0.5364], ["Si", 0.6662, 0.6666, 0.5362], ["Si", 0.833, 0.0, 0.5368], ["Si", 0.6661, 0.166, 0.5366], ["Si", 0.8328, 0.4996, 0.5362], ["Si", 0.9998, 0.833, 0.5367], ["Si", 0.9997, 0.3325, 0.5362], ["C", 0.1667, 0.5, 0.5228], ["C", 0.3333, 0.8333, 0.5228], ["C", 0.1667, 1.0, 0.5228], ["C", 0.3333, 0.3333, 0.5228], ["C", 0.5, 0.6667, 0.5228], ["C", 0.5, 0.1667, 0.5228], ["C", 0.6667, 0.5, 0.5228], ["C", 0.8333, 0.8333, 0.5228], ["C", 0.6667, 1.0, 0.5228], ["C", 0.8333, 0.3333, 0.5228], ["C", 0.0, 0.6667, 0.5228], ["C", 0.0, 0.1667, 0.5228], ["Si", 0.1667, 0.5, 0.482], ["Si", 0.3333, 0.8333, 0.482], ["Si", 0.1667, 1.0, 0.482], ["Si", 0.3333, 0.3333, 0.482], ["Si", 0.5, 0.6667, 0.482], ["Si", 0.5, 0.1667, 0.482], ["Si", 0.6667, 0.5, 0.482], ["Si", 0.8333, 0.8333, 0.482], ["Si", 0.6667, 1.0, 0.482], ["Si", 0.8333, 0.3333, 0.482], ["Si", 0.0, 0.6667, 0.482], ["Si", 0.0, 0.1667, 0.482], ["C", 0.1667, 0.6667, 0.4684], ["C", 0.3333, 0.0, 0.4684], ["C", 0.1667, 0.1667, 0.4684], ["C", 0.3333, 0.5, 0.4684], ["C", 0.5, 0.8333, 0.4684], ["C", 0.5, 0.3333, 0.4684], ["C", 0.6667, 0.6667, 0.4684], ["C", 0.8333, 0.0, 0.4684], ["C", 0.6667, 0.1667, 0.4684], ["C", 0.8333, 0.5, 0.4684], ["C", 0.0, 0.8333, 0.4684], ["C", 0.0, 0.3333, 0.4684], ["Si", 0.1667, 0.6667, 0.4277], ["Si", 0.3333, 0.0, 0.4277], ["Si", 0.1667, 0.1667, 0.4277], ["Si", 0.3333, 0.5, 0.4277], ["Si", 0.5, 0.8333, 0.4277], ["Si", 0.5, 0.3333, 0.4277], ["Si", 0.6667, 0.6667, 0.4277], ["Si", 0.8333, 0.0, 0.4277], ["Si", 0.6667, 0.1667, 0.4277], ["Si", 0.8333, 0.5, 0.4277], ["Si", 0.0, 0.8333, 0.4277], ["Si", 0.0, 0.3333, 0.4277], ["C", 1.0, 0.5, 0.4143], ["C", 0.1667, 0.8333, 0.4143], ["C", 0.0, 0.0, 0.4143], ["C", 0.1667, 0.3333, 0.4143], ["C", 0.3333, 0.6667, 0.4143], ["C", 0.3333, 0.1667, 0.4143], ["C", 0.5, 0.5, 0.4143], ["C", 0.6667, 0.8333, 0.4143], ["C", 0.5, 1.0, 0.4143], ["C", 0.6667, 0.3333, 0.4143], ["C", 0.8333, 0.6667, 0.4143], ["C", 0.8333, 0.1667, 0.4143], ["Si", 1.0, 0.5, 0.3735], ["Si", 0.1667, 0.8333, 0.3735], ["Si", 0.0, 0.0, 0.3735], ["Si", 0.1667, 0.3333, 0.3735], ["Si", 0.3333, 0.6667, 0.3735], ["Si", 0.3333, 0.1667, 0.3735], ["Si", 0.5, 0.5, 0.3735], ["Si", 0.6667, 0.8333, 0.3735], ["Si", 0.5, 1.0, 0.3735], ["Si", 0.6667, 0.3333, 0.3735], ["Si", 0.8333, 0.6667, 0.3735], ["Si", 0.8333, 0.1667, 0.3735], ["C", 0.1667, 0.6667, 0.3599], ["C", 0.3333, 0.0, 0.3599], ["C", 0.1667, 0.1667, 0.3599], ["C", 0.3333, 0.5, 0.3599], ["C", 0.5, 0.8333, 0.3599], ["C", 0.5, 0.3333, 0.3599], ["C", 0.6667, 0.6667, 0.3599], ["C", 0.8333, 0.0, 0.3599], ["C", 0.6667, 0.1667, 0.3599], ["C", 0.8333, 0.5, 0.3599], ["C", 0.0, 0.8333, 0.3599], ["C", 0.0, 0.3333, 0.3599], ["H", 0.1667, 0.6667, 0.3368], ["H", 0.3333, 0.0, 0.3368], ["H", 0.1667, 0.1667, 0.3368], ["H", 0.3333, 0.5, 0.3368], ["H", 0.5, 0.8333, 0.3368], ["H", 0.5, 0.3333, 0.3368], ["H", 0.6667, 0.6667, 0.3368], ["H", 0.8333, 0.0, 0.3368], ["H", 0.6667, 0.1667, 0.3368], ["H", 0.8333, 0.5, 0.3368], ["H", 0.0, 0.8333, 0.3368], ["H", 0.0, 0.3333, 0.3368], ["Si", 0.0015, 0.5014, 0.0005], ["Si", 0.1691, 0.8319, 0.9975], ["Si", 0.0032, 0.0023, 0.9991], ["Si", 0.1669, 0.336, 0.9996], ["Si", 0.3316, 0.662, 0.0007], ["Si", 0.3345, 0.1672, 0.9997], ["Si", 0.4995, 0.5001, 0.9999], ["Si", 0.6675, 0.8355, 0.0019], ["Si", 0.4997, 0.9997, 0.9992], ["Si", 0.6695, 0.3378, 0.0008], ["Si", 0.8326, 0.67, 0.9991], ["Si", 0.8352, 0.1702, 0.9999], ["C", 0.1665, 0.6671, 0.0135], ["C", 0.3337, 0.0002, 0.0126], ["C", 0.1686, 0.1688, 0.0125], ["C", 0.3329, 0.4976, 0.0141], ["C", 0.4989, 0.8341, 0.0135], ["C", 0.5005, 0.333, 0.0134], ["C", 0.6668, 0.6676, 0.0139], ["C", 0.8367, 0.0035, 0.0134], ["C", 0.6667, 0.1675, 0.0127], ["C", 0.8355, 0.504, 0.0132], ["C", 0.0024, 0.835, 0.0118], ["C", 0.0009, 0.3352, 0.0137], ["Si", 0.1663, 0.6668, 0.054], ["Si", 0.3332, 0.9997, 0.0537], ["Si", 0.1672, 0.1671, 0.0538], ["Si", 0.3329, 0.4991, 0.0543], ["Si", 0.4993, 0.8336, 0.0542], ["Si", 0.4997, 0.3329, 0.0541], ["Si", 0.6667, 0.6665, 0.0543], ["Si", 0.8344, 0.0008, 0.0542], ["Si", 0.6662, 0.1663, 0.054], ["Si", 0.8339, 0.5011, 0.0541], ["Si", 0.0006, 0.8335, 0.0534], ["Si", 0.0004, 0.3338, 0.0543], ["C", 0.1667, 0.5, 0.0677], ["C", 0.3333, 0.8333, 0.0677], ["C", 0.1667, 1.0, 0.0677], ["C", 0.3333, 0.3333, 0.0677], ["C", 0.5, 0.6667, 0.0677], ["C", 0.5, 0.1667, 0.0677], ["C", 0.6667, 0.5, 0.0677], ["C", 0.8333, 0.8333, 0.0677], ["C", 0.6667, 1.0, 0.0677], ["C", 0.8333, 0.3333, 0.0677], ["C", 0.0, 0.6667, 0.0677], ["C", 0.0, 0.1667, 0.0677], ["Si", 0.1667, 0.5, 0.1085], ["Si", 0.3333, 0.8333, 0.1085], ["Si", 0.1667, 1.0, 0.1085], ["Si", 0.3333, 0.3333, 0.1085], ["Si", 0.5, 0.6667, 0.1085], ["Si", 0.5, 0.1667, 0.1085], ["Si", 0.6667, 0.5, 0.1085], ["Si", 0.8333, 0.8333, 0.1085], ["Si", 0.6667, 1.0, 0.1085], ["Si", 0.8333, 0.3333, 0.1085], ["Si", 0.0, 0.6667, 0.1085], ["Si", 0.0, 0.1667, 0.1085], ["C", 0.1667, 0.6667, 0.1221], ["C", 0.3333, 0.0, 0.1221], ["C", 0.1667, 0.1667, 0.1221], ["C", 0.3333, 0.5, 0.1221], ["C", 0.5, 0.8333, 0.1221], ["C", 0.5, 0.3333, 0.1221], ["C", 0.6667, 0.6667, 0.1221], ["C", 0.8333, 0.0, 0.1221], ["C", 0.6667, 0.1667, 0.1221], ["C", 0.8333, 0.5, 0.1221], ["C", 0.0, 0.8333, 0.1221], ["C", 0.0, 0.3333, 0.1221], ["Si", 0.1667, 0.6667, 0.1628], ["Si", 0.3333, 0.0, 0.1628], ["Si", 0.1667, 0.1667, 0.1628], ["Si", 0.3333, 0.5, 0.1628], ["Si", 0.5, 0.8333, 0.1628], ["Si", 0.5, 0.3333, 0.1628], ["Si", 0.6667, 0.6667, 0.1628], ["Si", 0.8333, 0.0, 0.1628], ["Si", 0.6667, 0.1667, 0.1628], ["Si", 0.8333, 0.5, 0.1628], ["Si", 0.0, 0.8333, 0.1628], ["Si", 0.0, 0.3333, 0.1628], ["C", 1.0, 0.5, 0.1762], ["C", 0.1667, 0.8333, 0.1762], ["C", 0.0, 0.0, 0.1762], ["C", 0.1667, 0.3333, 0.1762], ["C", 0.3333, 0.6667, 0.1762], ["C", 0.3333, 0.1667, 0.1762], ["C", 0.5, 0.5, 0.1762], ["C", 0.6667, 0.8333, 0.1762], ["C", 0.5, 1.0, 0.1762], ["C", 0.6667, 0.3333, 0.1762], ["C", 0.8333, 0.6667, 0.1762], ["C", 0.8333, 0.1667, 0.1762], ["Si", 1.0, 0.5, 0.217], ["Si", 0.1667, 0.8333, 0.217], ["Si", 0.0, 0.0, 0.217], ["Si", 0.1667, 0.3333, 0.217], ["Si", 0.3333, 0.6667, 0.217], ["Si", 0.3333, 0.1667, 0.217], ["Si", 0.5, 0.5, 0.217], ["Si", 0.6667, 0.8333, 0.217], ["Si", 0.5, 1.0, 0.217], ["Si", 0.6667, 0.3333, 0.217], ["Si", 0.8333, 0.6667, 0.217], ["Si", 0.8333, 0.1667, 0.217], ["C", 0.1667, 0.6667, 0.2306], ["C", 0.3333, 0.0, 0.2306], ["C", 0.1667, 0.1667, 0.2306], ["C", 0.3333, 0.5, 0.2306], ["C", 0.5, 0.8333, 0.2306], ["C", 0.5, 0.3333, 0.2306], ["C", 0.6667, 0.6667, 0.2306], ["C", 0.8333, 0.0, 0.2306], ["C", 0.6667, 0.1667, 0.2306], ["C", 0.8333, 0.5, 0.2306], ["C", 0.0, 0.8333, 0.2306], ["C", 0.0, 0.3333, 0.2306], ["H", 0.1667, 0.6667, 0.2537], ["H", 0.3333, 0.0, 0.2537], ["H", 0.1667, 0.1667, 0.2537], ["H", 0.3333, 0.5, 0.2537], ["H", 0.5, 0.8333, 0.2537], ["H", 0.5, 0.3333, 0.2537], ["H", 0.6667, 0.6667, 0.2537], ["H", 0.8333, 0.0, 0.2537], ["H", 0.6667, 0.1667, 0.2537], ["H", 0.8333, 0.5, 0.2537], ["H", 0.0, 0.8333, 0.2537], ["H", 0.0, 0.3333, 0.2537], ["In", 0.4968, 0.8268, 0.6544], ["In", 0.0212, 0.9142, 0.7741], ["O", 0.0541, 0.1089, 0.7575], ["O", 0.9511, 0.5455, 0.6785], ["O", 0.1842, 0.3426, 0.6252], ["O", 0.0089, 0.0132, 0.9632], ["O", 0.499, 0.4945, 0.9654], ["O", 0.6257, 0.2291, 0.7365], ["O", 0.1517, 0.3315, 0.9637], ["O", 0.498, 0.5551, 0.8653], ["O", 0.3357, 0.1658, 0.9633], ["In", 0.9464, 0.8196, 0.8979], ["O", 0.1365, 0.9854, 0.8137], ["In", 0.2378, 0.3325, 0.7701], ["O", 0.8042, 0.7653, 0.6792], ["O", 0.6742, 0.8433, 0.967], ["In", 0.7499, 0.3152, 0.8765], ["O", 0.8352, 0.1769, 0.6271], ["O", 0.1164, 0.6827, 0.7212], ["O", 0.4985, 0.7612, 0.9208], ["O", 0.628, 0.746, 0.7354], ["O", 0.1345, 0.0206, 0.8978], ["In", 0.5497, 0.845, 0.7627], ["O", 0.6457, 0.4691, 0.6774], ["O", 0.6776, 0.3468, 0.9651], ["In", 0.8953, 0.1749, 0.7676], ["O", 0.666, 0.5272, 0.9116], ["In", 0.8294, 0.0075, 0.941], ["Nb", 0.6512, 0.119, 0.7074], ["O", 0.5881, 0.8312, 0.8417], ["Nb", 0.7744, 0.3907, 0.7701], ["Nb", 0.3153, 0.4516, 0.6551], ["In", 0.9639, 0.2794, 0.8348], ["O", 0.9989, 0.4965, 0.6245], ["O", 0.3166, 0.832, 0.676], ["In", 0.4132, 0.5808, 0.824], ["O", 0.4541, 0.9195, 0.7286], ["O", 0.9117, 0.3812, 0.7458], ["In", 0.166, 0.1761, 0.7125], ["Nb", 0.0245, 0.3647, 0.9345], ["O", 0.6717, 0.9667, 0.681], ["O", 0.497, 0.9997, 0.9625], ["O", 0.7515, 0.1571, 0.8515], ["O", 0.6762, 0.4298, 0.8499], ["O", 0.9079, 0.5416, 0.793], ["O", 0.1412, 0.5047, 0.909], ["In", 0.8714, 0.6193, 0.8309], ["O", 0.321, 0.3208, 0.6795], ["O", 0.6714, 0.827, 0.6277], ["O", 0.3284, 0.6563, 0.6267], ["O", 0.0554, 0.3233, 0.7948], ["Nb", 0.1352, 0.6398, 0.8745], ["O", 0.9984, 0.9983, 0.6262], ["In", 0.4781, 0.7421, 0.8791], ["O", 0.1701, 0.8348, 0.6268], ["Nb", 0.6667, 0.6195, 0.6545], ["Nb", 0.4963, 0.4002, 0.8874], ["O", 0.4915, 0.9873, 0.6271], ["O", 0.2911, 0.7965, 0.8945], ["O", 0.3703, 0.255, 0.859], ["In", 0.666, 0.625, 0.7662], ["O", 0.1555, 0.361, 0.7309], ["O", 0.9999, 0.1912, 0.9173], ["O", 0.4257, 0.8536, 0.7961], ["In", 0.1459, 0.6599, 0.6521], ["O", 0.178, 0.8271, 0.9624], ["O", 0.3361, 0.3638, 0.8097], ["O", 0.222, 0.0006, 0.7006], ["O", 0.8716, 0.7797, 0.8559], ["O", 0.6139, 0.4201, 0.7853], ["O", 0.8294, 0.7566, 0.7974], ["O", 0.9801, 0.0977, 0.8445], ["O", 0.995, 0.4899, 0.9644], ["O", 0.8229, 0.6698, 0.9636], ["O", 0.3509, 0.3426, 0.9129], ["O", 0.4919, 0.5015, 0.6255], ["In", 0.5182, 0.1839, 0.9416], ["O", 0.8038, 0.6464, 0.6254], ["In", 0.3308, 0.7942, 0.9397], ["O", 0.4846, 0.6331, 0.7828], ["O", 0.8429, 0.1792, 0.9644], ["In", 0.2672, 0.8961, 0.808], ["In", 0.806, 0.8951, 0.83], ["O", 0.7407, 0.0469, 0.7369], ["In", 0.0479, 0.4507, 0.7105], ["O", 0.1872, 0.4993, 0.6741], ["In", 0.8205, 0.3551, 0.6507], ["In", 0.615, 0.6652, 0.9392], ["In", 0.6045, 0.0303, 0.8196], ["In", 0.3394, 0.0237, 0.6539], ["O", 0.7346, 0.2291, 0.7921], ["O", 0.2812, 0.6116, 0.8532], ["O", 0.2131, 0.905, 0.7615], ["In", 0.5283, 0.3352, 0.7125], ["O", 0.9238, 0.8196, 0.7349], ["O", 0.7478, 0.9817, 0.7937], ["O", 0.355, 0.2715, 0.7392], ["O", 0.9846, 0.6476, 0.9005], ["O", 0.6585, 0.3314, 0.6255], ["Nb", 0.2612, 0.8774, 0.7231], ["In", 0.1784, 0.1653, 0.9347], ["In", 0.1619, 0.0867, 0.8542], ["O", 0.4457, 0.0884, 0.824], ["O", 0.1133, 0.7369, 0.8418], ["In", 0.8618, 0.0257, 0.6517], ["O", 0.3237, 0.6437, 0.9665], ["O", 0.9686, 0.4501, 0.858], ["In", 0.8932, 0.6545, 0.7077], ["O", 0.728, 0.5103, 0.7358], ["O", 0.7809, 0.8413, 0.913], ["O", 0.3314, 0.1652, 0.6265], ["O", 0.5501, 0.2396, 0.8993], ["O", 0.8449, 0.3437, 0.9176], ["In", 0.492, 0.2999, 0.8202], ["O", 0.5163, 0.1452, 0.6846], ["In", 0.8034, 0.9059, 0.7138], ["O", 0.4962, 0.6311, 0.6697], ["O", 0.9703, 0.0777, 0.6912], ["O", 0.8264, 0.2621, 0.6901], ["In", 0.836, 0.5209, 0.9374]]}, "definitions": "The barrier for holes is the channel's valence edge less the insulator's, and that for electrons is the insulator's conduction edge less the channel's. By our own rule, the glass's valence edge passes over one filled level for every 20 anions, which in oxides usually puts it 0.2 to 0.7 eV under the highest, and with nitrogen can put it further. Its conduction edge passes over up to as many empty levels that are spread over fewer than ten atoms.", "run_times": ["r²SCAN and HSE06 on the channel's crystal (8 atoms): 8 s on 16 vCPUs (Intel Xeon).", "melt, quench and vibrations of the glass with PET-MAD, 6 runs (108 atoms): 2,076 to 2,560 s each on 4 vCPUs (AMD EPYC).", "r²SCAN relaxation of the glass in the DFT code, 6 runs (108 atoms): 312 to 765 s each on 16 vCPUs (AMD EPYC, Intel Xeon).", "levels of the glass in the DFT code, once with HSE06 and twice with dielectric-dependent PBE0, 6 runs (108 atoms): 258 to 495 s each on 16 vCPUs (AMD EPYC).", "melt and quench of the insulator on the channel with PET-MAD, 10 runs (288 atoms): 1,340 to 3,153 s each on 16 vCPUs (AMD EPYC).", "r²SCAN relaxation of the stack in the DFT code, 10 runs (384 atoms): 210 to 680 s each on 16 vCPUs (AMD EPYC, Intel Xeon)."]}